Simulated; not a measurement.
{"material": "amorphous SiO₂/largely crystalline HfO₂ with an oxide layer of 50% Tb and 50% Tm", "family": "dipole layers between amorphous silica and largely crystalline hafnia", "design": {"dopant": "Tb", "codopant": "Tm", "share": 50}, "added_cations_1e14_per_cm2": {"Tb": 3.63, "Tm": 3.63}, "method": "Learned potentials made this structure. NEP89 quenched the two films, and PET-MAD relaxed them, and then, with every mass set to 25 u, melted the middle of the stack at 5000 K, held it at 3200 K for 4.5 ps, cooled it to 1400 K in 9 ps and then to 100 K, and relaxed it. r²SCAN in our DFT code at 500 eV (PAW, Γ point, dipole correction) then relaxed it for up to 12 steps, towards 0.12 eV/Å. Atoms tagged 0 stayed where the potentials put them, and those tagged 2 moved as one body. The undoped stacks' and crystalline oxides' values were calculated beforehand in our DFT code, with the same PAW files. A threshold shift is the vacuum step of a blank, which is the same stack with a layer of HfO₂, less this stack's. The learned potential is poor for open 4f shells, so it melted Y in place of Tb, and only the DFT relaxation tells the two apart. There Tb is trivalent, with its 4f electrons held in the core, so their levels are left out of the gap. The learned potential is poor for open 4f shells, so it melted Lu in place of Tm, and only the DFT relaxation tells the two apart. There Tm is trivalent, with its 4f electrons held in the core, so their levels are left out of the gap.", "check_against_measurements": "This method missed its check: for six elements, differences between mean shifts were 0.32 V off, where 0.25 was allowed and predicting no change gives 0.44. That supports a large change's direction, and not its size. The other quantities are unchecked. No measured shift was compared for Tb. No measured shift was compared for Tm.", "limits": "There is no silicon channel, gate metal or fixed charge, and the layer was put at the interface by hand. The potentials have no explicit long-range electrostatics. PET-MAD's energies favour large dipoles more than r²SCAN's do, so it probably exaggerates differences between layers. The slab's free faces can set its gap. The melt's height is fixed by an assumed volume for each oxide, which the added thickness mostly repeats.", "note": "This is one small glass. Its step scatters from glass to glass by 0.6 to 1.2 V, depending on the layer, so only the mean of many is a prediction. A state's shares are as our DFT code divides it among the atoms, and another division would give other shares.", "caution": "Some of these results are doubtful; see the notes after them.", "zero_of_the_shifts": "The blank only adds HfO₂ to HfO₂, which should shift nothing, yet its vacuum step lies 0.26 ± 0.05 V from that of the stack with no layer, for an unknown cause. So the zero of these shifts is unsure by about that much, and those from the blank were mostly more negative than the measured ones.", "threshold_shift_of_all_cells_V": {"mean": -0.295, "standard_error": 0.077, "cells": 128, "mean_from_the_stack_with_no_layer": -0.03}, "r2SCAN": {"vacuum_step_hafnia_less_silica_eV": -0.149, "slab_gap_eV": 4.518, "highest_filled_state_shares": {"O": 0.95, "Si": 0.0, "Hf": 0.05, "Tm": 0.0, "Tb": 0.0}, "lowest_empty_state_shares": {"O": 0.58, "Si": 0.08, "Hf": 0.04, "Tm": 0.11, "Tb": 0.18}, "threshold_shift_V": -1.628, "largest_force_left_eV_per_angstrom": 0.107, "dopants": {"Tb": {"effective_coordination_number": 5.68, "oxygen_bond_angstrom": 2.295, "share_of_its_oxygens_on_Si": 0.33, "share_of_its_oxygens_on_Hf": 0.71}, "Tm": {"effective_coordination_number": 5.11, "oxygen_bond_angstrom": 2.229, "share_of_its_oxygens_on_Si": 0.83, "share_of_its_oxygens_on_Hf": 0.22}}, "Si_O_Si_bridges": 40, "oxygens_on_one_Si": 16, "O_O_bonds": 0}, "structure_from_the_learned_potentials": {"cell_angstrom": [10.5, 10.5, 30.0], "elements": "O O Si O Si Si Si O O O O Si O O O O O O O Si O Si O Si O Si Si O O Si O Si O O O O O Si O O Si O Si Si O O Si O O O O Si Si O O O Si O Si O O O O O O O O Si O Si Si O O O O O Hf O O Hf Hf Hf O O Hf O O O O O Hf O O Hf Hf Hf Hf O O O O O Hf O Hf O O O Hf O O O O O O O Hf Hf Hf Hf Hf O Hf Hf O O O O O O Hf O O Hf O O O Hf O O Hf O O O O Tm O O O O O Tb O O Tb O O Tm O Tm Tb O Tb Tm", "tags": "10101110010010010110101010010010010000111011101000000100111001110110001011212111111121122221121212111121122121122222111111212111111121111221111111111111111111111111", "positions_angstrom": [[3.464, 1.713, 10.345], [4.858, 1.587, 7.862], [5.105, 7.028, 9.703], [4.294, 5.002, 6.94], [8.852, 9.954, 13.904], [3.579, 1.043, 11.904], [3.966, 9.338, 15.606], [9.667, 4.363, 6.345], [8.791, 8.791, 8.488], [10.408, 10.494, 14.101], [9.619, 6.216, 8.008], [8.195, 3.984, 6.965], [4.736, 6.253, 11.073], [8.882, 0.385, 5.393], [7.023, 5.058, 6.609], [7.875, 2.511, 10.929], [2.601, 3.229, 6.129], [2.074, 1.618, 12.412], [4.525, 1.718, 12.988], [2.325, 1.642, 6.229], [1.464, 6.456, 14.278], [7.65, 1.052, 6.239], [4.031, 10.018, 11.539], [9.894, 7.629, 8.744], [6.151, 8.642, 12.48], [5.708, 5.776, 7.197], [1.197, 8.036, 6.468], [10.379, 2.887, 10.697], [0.794, 8.129, 8.066], [0.125, 5.529, 6.914], [5.751, 8.472, 9.996], [8.999, 10.402, 8.494], [2.305, 1.253, 7.833], [5.398, 9.12, 15.029], [0.942, 1.291, 5.487], [7.701, 0.554, 7.791], [5.988, 5.991, 8.785], [3.509, 1.893, 8.739], [6.442, 0.288, 10.874], [1.11, 5.43, 10.725], [4.727, 5.623, 12.584], [0.524, 9.231, 5.616], [0.343, 5.34, 13.886], [5.574, 9.454, 11.285], [1.926, 10.102, 17.945], [8.339, 3.732, 8.562], [2.985, 6.465, 14.822], [3.242, 3.494, 8.749], [4.696, 9.592, 7.305], [5.389, 7.23, 6.535], [7.774, 2.646, 6.186], [4.857, 0.524, 6.604], [4.173, 8.086, 7.213], [8.893, 5.028, 10.661], [3.883, 7.493, 8.707], [3.593, 0.827, 5.62], [8.925, 3.511, 10.125], [3.117, 7.869, 15.77], [10.152, 5.979, 11.093], [1.544, 5.079, 7.574], [6.196, 0.616, 5.706], [8.564, 0.443, 12.522], [4.075, 6.748, 13.633], [9.95, 7.411, 10.344], [0.556, 6.672, 5.848], [9.041, 0.388, 10.021], [3.71, 4.354, 12.504], [10.387, 0.167, 5.973], [2.803, 8.039, 6.352], [2.924, 4.26, 7.344], [7.9, 0.884, 11.082], [10.269, 0.291, 7.584], [4.988, 2.804, 21.33], [8.464, 1.087, 21.779], [6.05, 4.564, 22.783], [3.006, 8.134, 19.939], [1.775, 6.311, 23.76], [4.981, 6.317, 21.342], [7.529, 2.82, 20.092], [9.041, 4.633, 19.821], [6.547, 6.258, 18.101], [3.428, 1.153, 17.914], [4.318, 9.678, 17.217], [8.44, 8.074, 21.791], [9.46, 1.062, 23.538], [9.96, 2.87, 19.247], [7.546, 9.851, 20.122], [6.048, 1.064, 22.79], [8.246, 2.812, 23.884], [3.104, 8.062, 23.721], [6.938, 6.317, 22.165], [0.078, 1.35, 16.452], [9.951, 9.84, 19.176], [1.775, 9.808, 23.763], [4.036, 8.069, 21.88], [6.938, 2.813, 22.165], [1.421, 2.912, 20.116], [8.244, 6.306, 23.88], [0.014, 8.503, 16.329], [7.541, 6.303, 20.128], [10.0, 6.374, 18.981], [8.057, 4.711, 18.053], [9.462, 4.563, 23.525], [3.197, 4.985, 15.431], [6.686, 2.893, 18.221], [3.1, 1.06, 23.711], [0.023, 2.804, 22.822], [0.555, 1.076, 20.594], [6.938, 9.814, 22.168], [8.435, 4.541, 21.794], [2.514, 6.376, 21.892], [8.244, 9.808, 23.891], [0.022, 6.31, 22.824], [0.022, 9.808, 22.833], [6.048, 8.064, 22.792], [0.735, 4.557, 24.598], [4.017, 4.563, 21.827], [4.03, 1.049, 21.854], [3.704, 7.814, 18.058], [8.704, 1.706, 15.972], [0.924, 10.135, 16.041], [5.501, 4.419, 18.556], [9.46, 8.062, 23.534], [9.03, 8.113, 19.82], [3.102, 4.564, 23.71], [0.512, 8.074, 20.543], [2.181, 2.733, 18.304], [2.499, 9.792, 21.892], [4.735, 6.354, 17.183], [3.101, 0.902, 19.954], [1.507, 6.34, 20.026], [5.004, 9.81, 21.339], [0.735, 1.062, 24.607], [9.098, 1.091, 19.806], [5.544, 7.965, 18.874], [6.194, 5.413, 13.308], [0.481, 4.679, 20.6], [1.774, 2.809, 23.758], [0.734, 8.057, 24.605], [7.144, 3.06, 16.195], [1.456, 9.854, 19.999], [2.964, 4.608, 20.016], [3.82, 2.468, 16.389], [2.522, 2.782, 21.893], [9.969, 6.03, 12.704], [2.052, 3.699, 11.137], [8.537, 8.411, 13.878], [1.019, 3.894, 13.384], [2.204, 6.373, 18.122], [8.0, 0.09, 15.159], [8.0, 7.95, 17.996], [6.551, 9.809, 18.168], [7.303, 6.285, 15.986], [8.965, 2.751, 14.232], [9.466, 6.749, 16.746], [8.05, 1.165, 17.938], [5.405, 1.318, 18.399], [7.683, 4.517, 14.728], [9.782, 5.214, 15.116], [10.374, 1.943, 12.855], [3.475, 4.494, 17.663], [2.819, 10.399, 15.201], [3.294, 2.914, 14.323], [6.586, 7.643, 14.181]]}, "structure_after_r2SCAN": {"cell_angstrom": [10.5, 10.5, 30.0], "elements": "O O Si O Si Si Si O O O O Si O O O O O O O Si O Si O Si O Si Si O O Si O Si O O O O O Si O O Si O Si Si O O Si O O O O Si Si O O O Si O Si O O O O O O O O Si O Si Si O O O O O Hf O O Hf Hf Hf O O Hf O O O O O Hf O O Hf Hf Hf Hf O O O O O Hf O Hf O O O Hf O O O O O O O Hf Hf Hf Hf Hf O Hf Hf O O O O O O Hf O O Hf O O O Hf O O Hf O O O O Tm O O O O O Tb O O Tb O O Tm O Tm Tb O Tb Tm", "tags": "10101110010010010110101010010010010000111011101000000100111001110110001011212111111121122221121212111121122121122222111111212111111121111221111111111111111111111111", "positions_angstrom": [[3.56, 1.687, 10.313], [4.858, 1.587, 7.862], [5.156, 7.11, 9.653], [4.294, 5.002, 6.94], [8.934, 10.099, 13.909], [3.684, 1.101, 11.889], [4.069, 9.772, 15.24], [9.667, 4.363, 6.345], [8.791, 8.791, 8.488], [10.492, 10.666, 13.976], [9.619, 6.216, 8.008], [8.195, 3.984, 6.965], [4.768, 6.382, 11.014], [8.882, 0.385, 5.393], [7.023, 5.058, 6.609], [8.011, 2.56, 10.947], [2.601, 3.229, 6.129], [2.165, 1.701, 12.327], [4.622, 1.867, 12.907], [2.325, 1.642, 6.229], [1.572, 6.741, 13.884], [7.65, 1.052, 6.239], [4.173, 10.058, 11.606], [9.894, 7.629, 8.744], [6.513, 8.671, 12.21], [5.708, 5.776, 7.197], [1.197, 8.036, 6.468], [10.499, 2.977, 10.544], [0.794, 8.129, 8.066], [0.125, 5.529, 6.914], [5.751, 8.592, 9.848], [8.999, 10.402, 8.494], [2.305, 1.253, 7.833], [5.416, 9.524, 14.504], [0.942, 1.291, 5.487], [7.701, 0.554, 7.791], [5.988, 5.991, 8.785], [3.509, 1.893, 8.739], [6.482, 0.412, 10.769], [1.133, 5.523, 10.74], [4.838, 5.768, 12.508], [0.524, 9.231, 5.616], [0.533, 5.474, 13.782], [5.7, 9.53, 11.189], [2.192, 10.41, 17.69], [8.339, 3.732, 8.562], [3.038, 6.823, 14.596], [3.242, 3.494, 8.749], [4.696, 9.592, 7.305], [5.389, 7.23, 6.535], [7.774, 2.646, 6.186], [4.857, 0.524, 6.604], [4.173, 8.086, 7.213], [8.925, 5.065, 10.608], [3.883, 7.493, 8.707], [3.593, 0.827, 5.62], [9.005, 3.549, 10.079], [3.153, 8.322, 15.414], [10.154, 6.02, 11.085], [1.544, 5.079, 7.574], [6.196, 0.616, 5.706], [8.583, 0.498, 12.499], [4.248, 6.975, 13.498], [9.946, 7.45, 10.346], [0.556, 6.672, 5.848], [9.094, 0.416, 10.008], [3.831, 4.506, 12.454], [10.387, 0.167, 5.973], [2.803, 8.039, 6.352], [2.924, 4.26, 7.344], [7.952, 0.935, 11.062], [10.269, 0.291, 7.584], [5.113, 3.267, 21.019], [8.568, 1.536, 21.483], [6.163, 5.025, 22.479], [3.142, 8.589, 19.657], [1.888, 6.772, 23.456], [5.104, 6.772, 21.031], [7.67, 3.28, 19.804], [9.176, 5.073, 19.543], [6.664, 6.69, 17.799], [3.643, 1.558, 17.683], [4.538, 10.109, 16.81], [8.558, 8.528, 21.486], [9.573, 1.523, 23.234], [10.109, 3.31, 18.96], [7.7, 10.282, 19.812], [6.161, 1.525, 22.486], [8.359, 3.273, 23.58], [3.218, 8.523, 23.417], [7.051, 6.778, 21.861], [0.28, 1.695, 16.218], [10.11, 10.282, 18.865], [1.888, 10.269, 23.459], [4.161, 8.526, 21.586], [7.052, 3.274, 21.861], [1.56, 3.349, 19.81], [8.357, 6.767, 23.576], [0.211, 8.838, 16.166], [7.671, 6.763, 19.826], [10.144, 6.81, 18.702], [8.192, 5.135, 17.788], [9.575, 5.023, 23.221], [3.152, 5.354, 15.249], [6.831, 3.336, 17.934], [3.214, 1.521, 23.407], [0.136, 3.265, 22.517], [0.696, 1.514, 20.314], [7.051, 10.275, 21.864], [8.541, 5.004, 21.498], [2.641, 6.825, 21.592], [8.357, 10.269, 23.587], [0.136, 6.771, 22.52], [0.135, 10.269, 22.529], [6.161, 8.525, 22.488], [0.848, 5.018, 24.294], [4.135, 5.024, 21.538], [4.161, 1.514, 21.572], [3.828, 8.31, 17.762], [8.892, 2.026, 15.774], [1.1, 10.457, 15.867], [5.649, 4.881, 18.243], [9.573, 8.523, 23.229], [9.163, 8.551, 19.52], [3.216, 5.025, 23.406], [0.631, 8.513, 20.274], [2.336, 3.119, 18.001], [2.627, 10.246, 21.598], [4.878, 6.864, 16.807], [3.235, 1.356, 19.675], [1.636, 6.782, 19.73], [5.128, 10.271, 21.04], [0.848, 1.523, 24.303], [9.255, 1.531, 19.54], [5.66, 8.418, 18.573], [6.323, 5.593, 13.153], [0.614, 5.122, 20.318], [1.887, 3.27, 23.454], [0.847, 8.518, 24.301], [7.37, 3.416, 15.933], [1.593, 10.273, 19.732], [3.084, 5.048, 19.71], [4.122, 2.897, 16.214], [2.649, 3.24, 21.595], [9.91, 5.994, 12.698], [2.175, 3.827, 11.095], [8.617, 8.558, 14.001], [1.193, 4.034, 13.248], [2.361, 6.849, 17.841], [8.13, 0.333, 15.146], [8.13, 8.357, 17.677], [6.756, 10.234, 17.814], [7.454, 6.547, 15.717], [9.13, 2.965, 13.98], [9.596, 7.094, 16.472], [8.219, 1.616, 17.699], [5.591, 1.722, 18.187], [7.963, 4.805, 14.441], [10.103, 5.347, 15.1], [10.469, 2.017, 12.675], [3.604, 4.938, 17.416], [2.932, 10.894, 14.928], [3.342, 3.072, 14.223], [6.566, 7.829, 14.074]]}, "notes_on_the_results": {"known_limit": "Where our DFT code holds a lanthanide's 4f shell in the core, it uses pslibrary's PAW files with an added f projector. That projector was set by agreement with VASP, so a repeat in VASP isn't wholly independent. "}, "run_times": ["melt and quench of 2 cells with the learned potential PET-MAD, 64 runs (164 atoms): 1,967 to 5,433 s each on 4 vCPUs (AMD EPYC, Intel Xeon).", "r²SCAN relaxation in our DFT code, 128 runs (164 atoms): 155 to 978 s each on 16 vCPUs (AMD EPYC, Intel Xeon).", "HSE06 single point in our DFT code, 4 runs (164 atoms): 608 to 1,750 s each on 16 vCPUs (AMD EPYC, Intel Xeon)."]}